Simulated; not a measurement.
{"formula": "MoRh2Ir", "space_group": "Ama2", "property": "optical response and colour of a metal", "method": {"name": "r²SCAN", "program": "dft", "known_error": "In our tests on 21 metals, its reflectance near 633 nm missed the measured one by 4 percentage points in the median, but by 19 to 28 in copper, TiN and AuAl₂, and in an earlier test by 38 in VN."}, "notes": ["The spectrum is that of independent particles, without local fields or spin–orbit coupling. The free electrons' damping isn't calculated, but taken as 0.1 eV. The transitions between bands are smeared by 0.1 eV, and their lifetimes, which would smooth peaks and dips, are left out.", "A reflectance is a flat surface's at normal incidence, and the colour is that of its mirror reflection in daylight. They and ε are means over polarisations. The film is free-standing and has that mean ε, and the sunlight is AM1.5G. The sphere is far smaller than the wavelength, and a value for a range is a mean over photon energy.", "The lowest plasmon is taken as the first energy at which ε₁ rises through zero with an ε₂ under 2, or under 5 if that zero is sharp. The strongest peak of energy loss can lie far higher. Over 8 eV ε₁ often grazes zero, so the plasmon can be many eV wide, and another zero could have counted. Its energy hasn't been tested against measurement."], "values": {"unscreened_plasma_energy_of_free_electrons_eV": 4.82, "least_unscreened_plasma_energy_over_polarisations_eV": 4.43, "polarisation_of_plasmon_and_onset": "along b", "lowest_plasmon_eV": 10.23, "interband_onset_eV": null, "reflectance_percent": {"450 nm": 69, "550 nm": 66, "633 nm": 65, "650 nm": 65}, "permittivity_at_633_nm": {"ε1": 9.2, "ε2": 53}, "interband_ε2": {"0.5 eV": 78, "0.75 eV": 63, "1 eV": 48, "1.25 eV": 42, "1.5 eV": 49, "2 eV": 52, "3 eV": 39, "5 eV": 9.4}, "colour_CIELAB": {"L*": 85, "a*": 1, "b*": -3, "C*": 3}, "sunlight_absorbed_by_an_opaque_piece_percent": 33, "daylight_through_a_10_nm_film_percent": 7, "width_of_hyperbolic_range_eV": 0.0, "absorption_of_a_small_sphere_in_water_um2_per_um3": {"400 to 700 nm": 5.4, "700 to 1350 nm": 2.6}, "mean_interband_ε2_from_800_to_2500_nm": 53}, "structure": {"cell": {"a": 4.357, "b": 9.467, "c": 5.479}, "sites": [["Mo", "4b", 0.25, 0.1661, 0], ["Rh", "4b", 0.25, 0.1663, 0.5014], ["Rh", "4b", 0.25, 0.4158, 0.2518], ["Ir", "4b", 0.25, 0.4165, 0.7529]], "relaxed_in": "r²SCAN", "starting_structure": "a calculated one from the Open Quantum Materials Database"}, "ground_state": {"method": "r²SCAN", "program": "dft", "energy_above_hull_meV_per_atom": 0, "magnetic_order": "none"}, "notes_on_the_results": {"notes": ["The free electrons' plasma energy is 4.82 eV (4.4 along a, 5.1 along b and 4.9 along c). The plasmon is given for light polarised along b, where the crystal conducts best. That polarisation's ε₁ first rises through zero at 1.14 eV, but with an ε₂ of 44 that is too damped to count as a plasmon. The lowest zero that is sharp, or has little loss, is the plasmon at 10.23 eV.", "Up to 8 eV, the mean ε₂ of the transitions between bands has a local peak of 53 at 1.9 eV. For light polarised along b, the ε₂ of the transitions between bands is already over 1 at 0.3 eV, the lowest energy that is looked at, so no onset is given. A clear window, in which it stays under 1 just above the plasmon, is looked for only where the plasmon lies under 5 eV.", "At 633 nm, depending on the polarisation, it reflects 71% along a, 63% along b and 62% along c, a contrast of 9 points.", "The absorption of a small sphere of it in water has no strong, clear peak between 0.5 and 5 eV, but rises to 39 μm² per μm³ by 5 eV. The sphere's plasmon needs ε₁ near −3.5 and a small ε₂.", "From 2.01 eV to 2.74 eV, ε₁ is negative for one polarisation and positive for another, and that is the widest of several such stretches. But to count as hyperbolic it has to be larger in size than ε₂ in both, and no such range is 0.05 eV wide. Within that stretch it comes nearest at 2.40 eV, where ε is −13 + 49i along a, 7.7 + 43i along b and 9.5 + 44i along c."]}, "run_times": {"this_property": ["r²SCAN single point with independent-particle optics (8 atoms, 576 k-points, 144-point k-mesh for the optics, 143 bands, k·p interpolation between the k-points): 1.7 min on 4 vCPUs (AMD EPYC)."]}}